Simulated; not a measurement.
{"formula": "Sr2In2Ge3", "space_group": "C2/m", "property": "plasma frequency and Fermi velocity", "method": {"name": "r²SCAN", "program": "The DFT code and BoltzTraP2 26.3.1", "known_error": "In our tests on 28 metals, its plasma frequencies missed the measured ones by 13% in the median and were mostly too high, most of all in the magnets Fe and FeSn, at 1.7 and 2.6 times the measured."}, "notes": ["BoltzTraP2 interpolated the bands from 1130 irreducible k-points. The sums over the Fermi surface are at 300 K, without spin–orbit coupling. The plasma frequency is Drude's, unscreened. All electrons are taken to have one mean free path λ, which isn't calculated. Correlations that make electrons heavier are left out."], "values": {"plasma_frequency_eV": 2.13, "rms_fermi_velocity_1e5_m_per_s": 3.66, "resistivity_times_mean_free_path_1e-16_ohm_m2": 43.2, "lowest_plasma_frequency_eV": 1.42, "highest_plasma_frequency_eV": 2.61, "resistivity_times_mean_free_path_along_best_axis_1e-16_ohm_m2": 28.8, "resistivity_times_mean_free_path_along_worst_axis_1e-16_ohm_m2": 85.0}, "structure": {"cell": {"a": 17.093, "b": 4.42, "c": 12.711, "beta": 126.44}, "sites": [["Sr", "4i", 0.1116, 0, 0.4533], ["Sr", "4i", 0.2318, 0, 0.8342], ["In", "4i", 0.0914, 0, 0.1512], ["In", "4i", 0.4591, 0, 0.1951], ["Ge", "4i", 0.1187, 0, 0.9608], ["Ge", "4i", 0.3412, 0, 0.6943], ["Ge", "4i", 0.4267, 0, 0.3878]], "relaxed_in": "r²SCAN", "starting_structure": "a calculated one from the Alexandria database"}, "ground_state": {"method": "r²SCAN", "program": "dft", "energy_above_hull_meV_per_atom": 31, "magnetic_order": "none"}, "notes_on_the_results": {"notes": ["The plasma frequency is 2.61 eV along b, 2.17 at 10° from a and 1.42 at 10° from the normal to the ab plane, with a root mean square of 2.13. On their own k-mesh, these sums have 0.36 states per eV and atom at the Fermi level.", "The resistivity times λ is 28.8 × 10⁻¹⁶ Ω m² along b, 43.7 at 4° from a and 85.0 at 4° from the normal to the ab plane, with a harmonic mean of 43.2."]}, "run_times": {"this_property": ["r²SCAN single point with band energies, 7 runs (14 atoms, 120 k-points): from 13 s (bands at 64 k-points) to 68 s (bands at 1,130 k-points) on 16 vCPUs, summing to 4.7 min.", "BoltzTraP2, band interpolation and Boltzmann transport, 4 runs (14 atoms): from 2 s (5 bands, 64 irreducible k-points) to 9 s (6 bands, 1,130 irreducible k-points) on 4 vCPUs (AMD EPYC), summing to 16 s.", "Together these used 77 vCPU-minutes."]}}